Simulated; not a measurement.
{"formula": "TmSnGe", "space_group": "Cmcm", "property": "optical response and colour of a metal", "method": {"name": "r²SCAN", "program": "our DFT code", "known_error": "In our tests on 21 metals, its reflectance near 633 nm missed the measured one by 4 percentage points in the median, but by 19 to 28 in copper, TiN and AuAl₂, and in an earlier test by 38 in VN."}, "notes": ["The spectrum is that of independent particles, without local fields or spin–orbit coupling. The free electrons' damping isn't calculated, but taken as 0.1 eV. The transitions between bands are smeared by 0.1 eV, and their lifetimes, which would smooth peaks and dips, are left out.", "A reflectance is a flat surface's at normal incidence, and the colour is that of its mirror reflection in daylight. They and ε are means over polarisations. The film is free-standing and has that mean ε, and the sunlight is AM1.5G. The sphere is far smaller than the wavelength, and a value for a range is a mean over photon energy. The dip is the lowest clear local minimum from 390 to 750 nm, and its place is only rough.", "The 4f electrons of Tm are held in the core, so every transition from or to them is missing.", "The lowest plasmon is taken as the first energy at which ε₁ rises through zero with an ε₂ under 2, or under 5 if that zero is sharp. The strongest peak of energy loss can lie far higher. Over 8 eV ε₁ often grazes zero, so the plasmon can be many eV wide, and another zero could have counted. Its energy hasn't been tested against measurement.", "The remaining notes are on the crystal's structure and ground state.", "Tm is calculated as trivalent, with its 4f electrons held in the core, so their moment and levels are left out. Its PAW file is pslibrary's, regenerated with an added f projector that was set by agreement with VASP.", "r²SCAN puts grey tin, the reference for Sn, about 0.1 eV per atom too far below white tin, the metal (against the real difference in Mehl et al., arXiv:2010.07168). So a metal's formation energy can be about 0.1 eV too high for each Sn atom, as our fit to measured intermetallics also finds, with a wide scatter. That changes its energy above the hull only where elemental Sn is a competing phase.", "The ground state's values with spin–orbit coupling are our DFT code's without it, plus the changes that VASP finds in r²SCAN, since our DFT code can't add it with our PAW files that hold 4f electrons in the core."], "values": {"unscreened_plasma_energy_of_free_electrons_eV": 5.53, "least_unscreened_plasma_energy_over_polarisations_eV": 3.83, "polarisation_of_plasmon_and_onset": "along c", "lowest_plasmon_eV": 15.13, "interband_onset_eV": null, "reflectance_percent": {"450 nm": 50, "550 nm": 50, "633 nm": 56, "650 nm": 56}, "permittivity_at_633_nm": {"ε1": -2.2, "ε2": 18}, "dip_in_reflectance": {"wavelength_nm": 530, "reflectance_percent": 49}, "interband_ε2": {"0.5 eV": 57, "0.75 eV": 43, "1 eV": 28, "1.25 eV": 23, "1.5 eV": 21, "2 eV": 17, "3 eV": 17, "5 eV": 9.4}, "plasmonic_quality_−ε1/ε2_at_633_nm": 0.13, "colour_CIELAB": {"L*": 77, "a*": 4, "b*": 1, "C*": 4}, "sunlight_absorbed_by_an_opaque_piece_percent": 39, "daylight_through_a_10_nm_film_percent": 27, "width_of_hyperbolic_range_eV": 0.0, "absorption_of_a_small_sphere_in_water_um2_per_um3": {"400 to 700 nm": 15, "700 to 1350 nm": 5.3}, "mean_interband_ε2_from_800_to_2500_nm": 32}, "structure": {"cell": {"a": 4.216, "b": 16.208, "c": 4.01}, "sites": [["Tm", "4c", 0, 0.0948, 0.25], ["Sn", "4c", 0, 0.7444, 0.25], ["Ge", "4c", 0, 0.4475, 0.25]], "relaxed_in": "r²SCAN", "starting_structure": "a calculated one from the Open Quantum Materials Database"}, "ground_state": {"method": "r²SCAN", "program": "our DFT code", "energy_above_hull_meV_per_atom": 2, "magnetic_order_without_4f_moments": "none"}, "notes_on_the_results": {"notes": ["The free electrons' plasma energy is 5.53 eV (5.6 along a, 3.8 along b and 6.8 along c). The plasmon is given for light polarised along c, where the crystal conducts best. That polarisation's ε₁ first rises through zero at 2.23 eV, but with an ε₂ of 14 that is too damped to count as a plasmon. The lowest zero that is sharp, or has little loss, is the plasmon at 15.13 eV.", "For light polarised along c, the ε₂ of the transitions between bands is already over 1 at 0.3 eV, the lowest energy that is looked at, so no onset is given. A clear window, in which it stays under 1 just above the plasmon, is looked for only where the plasmon lies under 5 eV.", "At 633 nm, by axis, ε is −6.7 + 16i along a, 5.6 + 20i along b and −5.6 + 17i along c. Depending on the polarisation, it reflects 60% along a, 50% along b and 58% along c, a contrast of 10 points.", "The absorption of a small sphere of it in water has no strong, clear peak between 0.5 and 5 eV, but rises to 56 μm² per μm³ by 5 eV. The sphere's plasmon needs ε₁ near −3.5 and a small ε₂.", "From 1.06 eV to 2.93 eV, ε₁ is negative for one polarisation and positive for another. But to count as hyperbolic it has to be larger in size than ε₂ in both, and no such range is 0.05 eV wide. Within that stretch it comes nearest at 1.92 eV, where ε is −6.9 + 16i along a, 5.6 + 20i along b and −5.6 + 17i along c."]}, "run_times": {"this_property": ["Our DFT code, r²SCAN single point with independent-particle optics (6 atoms, 448 k-points, 49 empty bands): 13 min on 4 vCPUs (AMD EPYC)."]}}